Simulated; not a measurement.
{"formula": "ScCo2AlC", "space_group": "Cmcm", "property": "Bader charges", "method": {"name": "r²SCAN, with Bader's analysis of the density", "program": "our DFT code", "known_error": "In our tests on over 100 crystals, our DFT code's and VASP's mean charges of an element differed by 0.01 e in the median, and by about 0.3 e at most, in perchlorates, where our DFT code's match a calculation with all the electrons."}, "notes": ["A Bader charge is not an oxidation state: in a salt it's usually smaller, and in an alloy it also counts how the atoms share the space.", "Our own script averages the atoms' charges, and gives any maximum of the density on a bond between two like atoms of a non-metal or metalloid to those atoms.", "Electrons between the atoms, as in an electride, count as an atom's unless the density has a maximum there.", "The remaining notes are on the crystal's structure and ground state.", "r²SCAN puts the magnetic metals Cr, Fe and Co too low in energy beside many of their compounds, so one that has been made can seem unstable, most of all where that element is among its competing phases."], "structure": {"cell": {"a": 3.581, "b": 10.425, "c": 6.715}, "sites": [["Sc", "4c", 0, 0.4555, 0.25], ["Co", "8f", 0, 0.1602, 0.0568], ["Al", "4c", 0, 0.7332, 0.25], ["C", "4a", 0, 0, 0]], "relaxed_in": "r²SCAN", "starting_structure": "a calculated one from the Alexandria database"}, "values": {"mean_charges_e": {"Sc": 1.72, "Co": -1.08, "Al": 1.71, "C": -1.27}, "mean_basin_volumes_Å3": {"Sc": 10.4, "Co": 16.5, "Al": 6.7, "C": 12.5}}, "ground_state": {"method": "r²SCAN", "program": "our DFT code", "energy_above_hull_meV_per_atom": 170, "magnetic_order": "none"}, "run_times": {"this_property": ["Our DFT code, r²SCAN single point with Bader charges (10 atoms, 750 k-points): 61 s on 4 vCPUs (Intel Xeon)."]}}